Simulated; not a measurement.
{"material": "amorphous Nb₄₈Hf₃₀Ta₁₄Ti₈ oxide", "nominal_atomic_percent": {"Hf": 9.06, "Nb": 14.5, "O": 69.79, "Ta": 4.23, "Ti": 2.42}, "how_its_cells_were_made": "The learned potential PET-MAD-S 1.6 cooled 6 melts of about 98 atoms (starting temperature 4000 to 4500 K) at 88 to 99 K/ps, with its pressure corrected to DFT's, to 45% of their starting temperature, and then to 300 K in a few ps. VASP, in r²SCAN+rVV10 without spin, then relaxed each glass's atoms and volume at 0 K. Springs kept the hot anions from pairing. So fast a quench leaves more disorder than a real glass has, and the composition may really crystallise or unmix.", "cell": "Number 4 of 6. One cell's values scatter about the glass's.", "atoms_in_the_cell": {"Hf": 9, "Nb": 14, "O": 69, "Ta": 4, "Ti": 3}, "structure": {"method": "A learned potential's quench, last relaxed in r²SCAN+rVV10 by our DFT code.", "cubic_cell_side_angstrom": 11.291, "positions_angstrom": {"Hf": [[0.69, 2.27, 3.27], [0.38, 10.93, 9.88], [7.29, 6.4, 5.69], [8.92, 6.28, 0.13], [10.11, 3.8, 5.56], [10.9, 0.17, 6.13], [7.91, 9.82, 5.67], [2.01, 9.15, 7.69], [0.09, 10.69, 2.29]], "Nb": [[7.39, 4.37, 2.86], [9.25, 9.07, 8.74], [7.06, 2.72, 5.7], [2.99, 0.18, 3.52], [9.89, 8.23, 3.26], [4.26, 10.78, 9.88], [3.48, 6.23, 6.26], [8.36, 0.28, 3.06], [4.43, 0.74, 6.88], [1.66, 3.19, 6.83], [4.34, 3.08, 3.22], [3.56, 4.71, 9.66], [0.1, 4.42, 9.5], [6.97, 4.99, 8.76]], "O": [[9.29, 10.47, 7.06], [10.51, 2.77, 10.01], [6.21, 10.9, 10.48], [1.39, 7.41, 6.82], [5.51, 3.32, 4.66], [1.41, 1.33, 10.41], [5.3, 4.14, 9.05], [4.18, 0.47, 5.04], [6.14, 10.63, 6.7], [0.59, 4.91, 5.89], [3.67, 4.66, 2.46], [11.05, 5.91, 8.38], [1.14, 10.29, 6.45], [4.92, 8.97, 9.35], [4.42, 1.04, 8.9], [3.18, 9.86, 3.0], [9.42, 9.88, 2.34], [1.92, 3.66, 8.68], [3.63, 0.14, 0.17], [9.48, 7.14, 1.86], [3.06, 4.24, 6.36], [0.32, 8.93, 3.17], [1.66, 0.83, 1.95], [9.68, 7.95, 7.15], [7.92, 0.62, 1.23], [2.53, 6.22, 4.62], [1.44, 3.23, 1.5], [7.43, 9.09, 8.32], [9.2, 7.8, 10.1], [3.8, 5.74, 11.17], [3.88, 10.3, 7.51], [3.9, 8.04, 6.9], [11.12, 4.08, 3.7], [6.81, 6.55, 7.8], [9.54, 10.93, 4.69], [10.86, 0.87, 8.14], [11.0, 6.91, 4.54], [6.53, 8.25, 5.98], [7.06, 4.39, 6.5], [10.36, 5.22, 10.85], [5.96, 3.45, 2.1], [9.38, 10.6, 10.02], [7.22, 10.33, 3.83], [2.3, 10.19, 9.46], [7.47, 1.58, 4.12], [8.58, 4.01, 8.62], [2.57, 2.66, 4.02], [0.26, 10.32, 0.41], [0.07, 9.27, 8.71], [3.33, 5.93, 8.29], [1.08, 0.24, 4.13], [1.26, 5.94, 2.13], [8.9, 2.25, 6.53], [7.26, 5.73, 10.41], [3.35, 3.24, 11.14], [2.68, 1.6, 6.92], [9.29, 5.61, 6.08], [5.97, 1.86, 6.93], [10.28, 1.17, 2.71], [1.55, 5.1, 10.56], [6.97, 5.94, 3.72], [8.48, 3.75, 4.33], [8.41, 4.75, 1.45], [8.64, 8.11, 4.7], [8.01, 1.52, 9.47], [4.15, 1.42, 2.38], [10.95, 3.48, 7.61], [5.15, 6.0, 5.72], [0.21, 2.17, 5.51]], "Ta": [[2.37, 4.85, 1.07], [5.54, 8.99, 7.55], [10.92, 6.67, 6.67], [9.47, 2.23, 8.52]], "Ti": [[0.92, 5.7, 3.95], [7.82, 0.2, 10.73], [2.51, 1.67, 0.4]]}}, "density": {"method": "The volume that VASP's r²SCAN+rVV10 gave after the learned potential's quench.", "known_error": "It was 4% from the measured density (root mean square) in 45 oxide glasses and dense films.", "g_per_cm3": 5.63}, "thermal_conductivity": {"method": "Calculated by the harmonic theory of Allen and Feldman, in r²SCAN+rVV10 without spin, by our plane-wave PAW DFT code. That relaxed the cell's atoms again at its volume, to 0.003 eV/Å, and found its force constants by perturbation theory, at 500 eV and Γ. They were interpolated to 4×4×4 wavevectors, with the long-ranged forces of the Born charges. A mode's diffusivity sums its couplings to the others by the heat flux, and we gave that sum's delta function a Gaussian's standard deviation of 1.1 meV, which is four spacings of the lower half of the modes. The modes have Bose–Einstein statistics, and the structure is frozen at every temperature. Anharmonicity, the long free paths of sound waves, any electrons' heat and a film's interfaces are left out.", "known_error": "It usually reads low, and it failed its check on films. For about 55 bulk oxide glasses at room temperature, it gave a median 0.8 of the measured value, and 0.65 to 1.1 for eight in ten. About a quarter of those were measured as diffusivities, which we multiplied by our own heat capacities. For 19 oxide and nitride films the median was 0.8 too, but that range was 0.5 to 1.6, and it predicted the changes between one laboratory's films no better than assuming none. In–Zn and In–Ga–Zn oxides read 0.45 to 0.75, and no oxide of Hf or Zr could be checked. Other temperatures are nearly unchecked, and the cold values can be much lower still, as Si₃N₄'s was at 100 K.", "cautions": ["Some of these results are doubtful; see the notes after them."], "at_300_k_w_per_m_k": 0.672, "along_x_y_and_z_at_300_k_w_per_m_k": [0.729, 0.616, 0.672], "by_temperature_w_per_m_k": {"100 K": 0.338, "150 K": 0.462, "200 K": 0.554, "250 K": 0.622, "300 K": 0.672, "400 K": 0.739, "500 K": 0.778, "600 K": 0.803}, "notes_on_the_results": {"cautions": ["In this cell, some interpolated modes away from Γ are imaginary, and are left out."]}}, "dielectric_response": {"method": "Perturbation theory in r²SCAN+rVV10 by our DFT code, on a shifted 2×2×2 mesh, with the ions' part from the harmonic modes at Γ. One soft mode can dominate that part in a cell.", "known_error": "These weren't themselves checked against measurements. In 356 oxide cells both constants were a median 2% above those of a method in VASP, whose static constant erred by about 25% against measured oxides. That one was 1.6 to 1.8 times too high for five of nine films with much La or Zr, and only 0.4 to 0.6 of the four highest measured constants, those of Nb₂O₅, SrTa₂O₆, LaLuO₃ and a bismuth borate.", "electronic_dielectric_constant": 4.22, "static_dielectric_constant": 20.5, "mean_born_charges_e": {"Hf": 5.16, "Nb": 5.95, "O": -2.46, "Ta": 6.36, "Ti": 4.77}}, "run_times": ["r²SCAN+rVV10 relaxation, perturbation theory with a field and Allen–Feldman sums in our DFT code (99 atoms): 706 s on 16 vCPUs (AMD EPYC)."]}